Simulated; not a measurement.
{"formula": "Li2SiTe3", "space_group": "Cmc2_1", "property": "relaxed structure and formation energy", "method": {"name": "r²SCAN+rVV10", "program": "dft"}, "notes": ["A learned potential took the relaxation's first steps, and DFT finished it. No distortion of lower symmetry was looked for, except any that an order of spins or orbitals brings, so the crystal may be unstable against one.", "The values with spin–orbit coupling rest on a further run, with no atom moved. All the others leave it out.", "The hull is built from a list of measured and predicted phases of these elements, in the same method. Most of those were relaxed by a learned potential and then loosely by DFT, which in a few left the potential's cell as it was.", "A label such as Te1 counts that element's sites, in the structure's order.", "The formation energy is relative to bcc Li, diamond Si and trigonal Te.", "Our list of phases has no other structure of this formula, so none was compared.", "The gap in r²SCAN+rVV10 is typically 20 to 30% too narrow, by our tests.", "With spin–orbit coupling a gap in r²SCAN+rVV10 is usually too narrow, so it needn't be nearer the real one than the gap without."], "structure": {"cell": {"a": 13.208, "b": 7.658, "c": 6.964}, "sites": [["Li", "8b", 0.1647, 0.1488, 0], ["Si", "4a", 0, 0.3411, 0.4869], ["Te", "4a", 0, 0.3439, 0.8622], ["Te", "8b", 0.1574, 0.1937, 0.3881]], "relaxed_in": "r²SCAN+rVV10", "before_relaxation": {"source": "a guess, made by putting other elements into another crystal's structure, and relaxing or resizing it with learned potentials", "space_group": "Cmc2_1", "cell": {"a": 13.296, "b": 7.719, "c": 6.976}, "sites": [["Li", "8b", 0.1648, 0.157, 0], ["Si", "4a", 0, 0.3356, 0.485], ["Te", "4a", 0, 0.3506, 0.8597], ["Te", "8b", 0.1568, 0.1865, 0.3902]]}}, "values": {"formation_energy_eV_per_atom": -0.609, "energy_above_hull_meV_per_atom": 32, "cohesive_energy_eV_per_atom": 3.2, "band_gap_eV": 1.57, "gap_is_direct": false, "least_direct_gap_eV": 1.81, "density_g_per_cm3": 4.01, "volume_Å3_per_atom": 29.35, "magnetic_order": "none", "formation_energy_with_spin_orbit_eV_per_atom": -0.603, "band_gap_with_spin_orbit_eV": 1.39, "least_direct_gap_with_spin_orbit_eV": 1.67, "dimensions_of_bonding": 3, "is_polar": true, "nearest_neighbours_Å": {"Si–Te": 2.46, "Li–Te": 2.73}, "neighbours": {"Li": "4 Te at 2.73 to 2.81 Å [LiTe₄ tetrahedron, angles 104 to 114°]", "Si": "4 Te (2 at 2.46, 1 at 2.56 and 1 at 2.61 Å) [SiTe₄ tetrahedron, angles 106 to 115°]", "Te1": "2 Si at 2.56 and 2.61 Å and 2 Li at 2.81 Å", "Te2": "1 Si at 2.46 Å and 3 Li (1 at 2.73, 1 at 2.74 and 1 at 2.75 Å)"}, "lowest_mixture_of_other_formulas": [{"formula": "LiSiTe2", "space_group": "P-1", "share_of_atoms": 0.667, "formation_energy_eV_per_atom": -0.521, "structure_is_by_analogy": true}, {"formula": "Li2Te", "space_group": "Fm-3m", "share_of_atoms": 0.25, "formation_energy_eV_per_atom": -1.178, "structure_is_from": "the Materials Project"}, {"formula": "Te", "share_of_atoms": 0.083}], "energy_above_that_mixture_meV_per_atom": 32}, "notes_on_the_results": {"notes": ["Through its 4 Te, Li shares corners with 7 Li (Li–Te–Li 99 to 108°) and 5 Si. Through its 4 Te, Si shares corners with 10 Li and 2 Si (Si–Te–Si 110°).", "The relaxed crystal is itself among the listed phases, one built by analogy with a form of Li₂SiS₃.", "No moments survive from a start with parallel spins.", "The band gap is indirect, from Γ to a point near k = (1, 0.33, 0.32). The least direct gap lies at a point near k = (1, 0.27, 0.29). Here k is in the reciprocal axes of the conventional cell."], "on_the_method": {"known_error": "On compounds with a large volume per atom in our tests, it missed measured formation enthalpies by 0.06 eV per atom and volumes by 1.7% on average. Its competing phases and elements may have used any of our builds. Put on one zero, their energies agreed within 0.13 meV per atom in nine of ten, but about one magnetic run in fifty ended in another state."}}, "run_times": {"relaxation_and_ground_state": ["The learned potential PET-MAD, first guess at the structure, which DFT may not use (12 atoms): 16 s on 4 vCPUs (AMD EPYC).", "r²SCAN+rVV10 single point, 3 runs (12 atoms): from 13 s (16 k-points) to 33 s (36 k-points, spin-polarised) on 4 vCPUs (Intel Xeon), summing to 73 s.", "r²SCAN+rVV10 relaxation (12 atoms, 36 k-points, 7 steps): 9 s on 16 vCPUs (AMD EPYC).", "r²SCAN+rVV10 single point with band energies, 3 runs (12 atoms, 36 k-points): from 8 s (bands at 52 k-points) to 15 s (bands at 30 k-points) on 16 vCPUs, summing to 35 s.", "r²SCAN+rVV10+SOC single point with band energies, 2 runs (12 atoms, 16 k-points): 17 s (bands at 13 k-points) and 24 s (with a search for the band edges over many further k-points) on 16 vCPUs (Intel Xeon).", "Together these used 29 vCPU-minutes."]}}